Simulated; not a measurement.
{"formula": "Cu2HgSnS4", "space_group": "I-42m", "property": "effective masses", "method": {"name": "HSE06 with spin–orbit coupling and without phonons, as the bare bands' conductivity masses, averaged over each edge's carriers at 300 K", "program": "dft"}, "notes": ["The remaining notes are on the crystal's structure and ground state.", "r²SCAN puts Cu's and Ag's filled d levels too high, so such a compound's gap is typically 0.6 to 1.1 eV too narrow, and can close."], "caution": "Some of these results are doubtful; see the notes after them.", "structure": {"cell": {"a": 5.587, "c": 10.931}, "sites": [["Cu", "4d", 0, 0.5, 0.25], ["Hg", "2a", 0, 0, 0], ["Sn", "2b", 0, 0, 0.5], ["S", "8i", 0.2399, 0.2399, 0.3588]], "relaxed_in": "r²SCAN", "starting_structure": "a calculated one from the Materials Project"}, "values": {"electron_mass_mₑ": 0.13, "electron_mass_in_the_lightest_direction_mₑ": 0.11, "electron_mass_in_the_heaviest_direction_mₑ": 0.13, "electron_density_of_states_mass_mₑ": 0.12, "effective_density_of_conduction_states_at_300_K_per_cm3": 9.9e+17, "hole_mass_mₑ": 0.72, "hole_mass_in_the_lightest_direction_mₑ": 0.6, "hole_mass_in_the_heaviest_direction_mₑ": 0.8, "hole_density_of_states_mass_mₑ": 0.8, "effective_density_of_valence_states_at_300_K_per_cm3": 1.8e+19}, "ground_state": {"method": "r²SCAN", "program": "dft", "energy_above_hull_meV_per_atom": 6, "magnetic_order": "none"}, "notes_on_the_results": {"notes": ["Electrons at 300 K, from the DFT code's levels in HSE06, with spin–orbit coupling. The sums are on a k-mesh of 57,024 points, which is filled where there are carriers. HSE06's levels were found at 34 distinct points, and give a gap of 0.69 eV. The electrons lie in one valley at Γ.", "Over all their valleys, the conductivity mass is 0.13 mₑ in the ab plane and 0.11 along c, with a harmonic mean of 0.13. The density-of-states mass is 0.12 mₑ, and so the complexity factor is 0.9, which is that mass over the conductivity mass's harmonic mean in all three directions, both unrounded, to the power 3/2. Among the calculated states within 0.1 eV of the edge, the next band lies at least 2.37 eV higher at the same wavevector.", "Holes at 300 K, from the DFT code's levels in HSE06, with spin–orbit coupling. The sums are on a k-mesh of 25,088 points, which is filled where there are carriers. HSE06's levels were found at 241 distinct points, and give a gap of 0.69 eV. The holes lie in one valley at Γ.", "Over all their valleys, the conductivity mass is 0.80 mₑ in the ab plane and 0.60 along c, with a harmonic mean of 0.72. The density-of-states mass is 0.80 mₑ, and so the complexity factor is 1.2, which is that mass over the conductivity mass's harmonic mean in all three directions, both unrounded, to the power 3/2. Among the calculated states within 0.1 eV of the edge, the next band lies at least 0.02 eV lower at the same wavevector.", "These values aren't quite converged: between two k-meshes the masses differ by up to 7%, and the complexity factors by up to 6%."], "on_the_method": {"known_error": "We have no test on so narrow a gap, and in our tests on 15 crystals without moments and with gaps over 1 eV, HSE06's electron masses were typically 10% from the measured ones, while holes' are less sure."}}, "run_times": {"this_property": ["HSE06 single point with band energies, 2 runs (8 atoms, 5×5×5 k-mesh): 29 s (bands at 1 k-point) and 51 s (bands at 3 k-points) on 16 vCPUs (AMD EPYC).", "HSE06 single point (8 atoms, 5×5×5 k-mesh): 36 s on 16 vCPUs (AMD EPYC).", "r²SCAN single point with band energies, 2 runs (8 atoms, 32 k-points, bands at 35 k-points): 9 to 10 s each on 4 vCPUs (AMD EPYC).", "HSE06+SOC single point with band energies, 32 runs (8 atoms, 75 k-points): from 2.6 min (bands at 1 k-point) to 21 min (bands at 12 k-points) on 16 vCPUs, summing to 4.2 h.", "Together these used 68 vCPU-hours."]}}